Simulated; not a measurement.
{"formula": "Sr2Cu6Al3", "space_group": "R-3c", "property": "electric field gradients and quadrupole couplings", "method": {"name": "r²SCAN", "program": "dft", "known_error": "In our tests on 74 crystals, 83 quadrupole couplings of various elements lay typically 10% from the measured ones, and within 25% four times in five, though small ones can be far off."}, "notes": ["The gradients are for atoms at rest. Vzz is the tensor's principal value of largest size. A coupling is the size of eQVzz/h, for the isotope's tabulated quadrupole moment Q (Stone, IAEA, INDC(NDS)-0833, 2021)."], "caution": "Some of these results are doubtful; see the notes after them.", "values": {"sites": {"Sr": {"Vzz_1e21_V_per_m2": 3.53, "asymmetry": 0.0, "isotope": "87Sr", "quadrupole_coupling_size_MHz": 26.0, "highest_NQR_line_MHz": 4.34}, "Cu": {"Vzz_1e21_V_per_m2": 4.13, "asymmetry": 0.6, "Vzz_axis": "at 71° to its shortest bond (to Al)", "isotope": "63Cu", "quadrupole_coupling_size_MHz": 22.0, "highest_NQR_line_MHz": 11.6}, "Al": {"Vzz_1e21_V_per_m2": 1.63, "asymmetry": 0.62, "isotope": "27Al", "quadrupole_coupling_size_MHz": 5.79, "highest_NQR_line_MHz": 1.63}}}, "structure": {"cell": {"a": 8.017, "c": 20.893}, "sites": [["Sr", "12c", 0, 0, 0.09], ["Cu", "36f", 0.0251, 0.3723, 0.3505], ["Al", "18e", 0.1984, 0, 0.25]], "relaxed_in": "r²SCAN", "starting_structure": "a guess, made by putting other elements into a known structure and scaling its cell"}, "ground_state": {"method": "r²SCAN", "program": "dft", "energy_above_hull_meV_per_atom": 73, "magnetic_order": "none"}, "notes_on_the_results": {"notes": ["By Löwdin's projections, Cu's d orbitals hold 9.76 electrons, and dxy + dx²−y² − (dxz + dyz)/2 − dz² is −0.04, with z along the axis of Vzz. These counts move charge from anions to cations, so they compare only between sites with like neighbours, and to about 0.03 electron. A positive imbalance makes Vzz more positive, but uneven p orbitals, which aren't counted, often outweigh it.", "At Sr and Al, a coarser mesh of k-points may change the gradient by up to a quarter, or by 0.04 × 10²¹ V/m² where it is small."]}, "run_times": {"this_property": ["r²SCAN single point with electric field gradients, 2 runs (22 atoms): 26 s (6×6×6 k-mesh) and 44 s (8×8×8 k-mesh) on 16 vCPUs (Intel Xeon).", "r²SCAN single point (22 atoms, 6×6×6 k-mesh): 42 s on 16 vCPUs (Intel Xeon).", "Together these used 30 vCPU-minutes."]}}